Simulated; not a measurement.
{"material": "amorphous SiO₂/largely crystalline HfO₂ with an oxide layer of 50% Mg and 50% Sm", "family": "dipole layers between amorphous silica and largely crystalline hafnia", "design": {"dopant": "Mg", "codopant": "Sm", "share": 50}, "added_cations_1e14_per_cm2": {"Mg": 3.63, "Sm": 3.63}, "method": "Learned potentials made this structure. NEP89 quenched the two films, and PET-MAD relaxed them, and then, with every mass set to 25 u, melted the middle of the stack at 5000 K, held it at 3200 K for 4.5 ps, cooled it to 1400 K in 9 ps and then to 100 K, and relaxed it. r²SCAN in our DFT code at 500 eV (PAW, Γ point, dipole correction) then relaxed it for up to 12 steps, towards 0.12 eV/Å. Atoms tagged 0 stayed where the potentials put them, and those tagged 2 moved as one body. The undoped stacks' and crystalline oxides' values were calculated beforehand in our DFT code, with the same PAW files. A threshold shift is the vacuum step of a blank, which is the same stack with a layer of HfO₂, less this stack's. The learned potential is poor for open 4f shells, so it melted Y in place of Sm, and only the DFT relaxation tells the two apart. There Sm is trivalent, with its 4f electrons held in the core, so their levels are left out of the gap.", "check_against_measurements": "This method missed its check: for six elements, differences between mean shifts were 0.32 V off, where 0.25 was allowed and predicting no change gives 0.44. That supports a large change's direction, and not its size. The other quantities are unchecked. No measured shift was compared for Sm.", "limits": "There is no silicon channel, gate metal or fixed charge, and the layer was put at the interface by hand. The potentials have no explicit long-range electrostatics. PET-MAD's energies favour large dipoles more than r²SCAN's do, so it probably exaggerates differences between layers. The slab's free faces can set its gap. The melt's height is fixed by an assumed volume for each oxide, which the added thickness mostly repeats.", "note": "This is one small glass. Its step scatters from glass to glass by 0.6 to 1.2 V, depending on the layer, so only the mean of many is a prediction. A state's shares are as our DFT code divides it among the atoms, and another division would give other shares.", "caution": "Some of these results are doubtful; see the notes after them.", "zero_of_the_shifts": "The blank only adds HfO₂ to HfO₂, which should shift nothing, yet its vacuum step lies 0.26 ± 0.05 V from that of the stack with no layer, for an unknown cause. So the zero of these shifts is unsure by about that much, and those from the blank were mostly more negative than the measured ones.", "threshold_shift_of_all_cells_V": {"mean": -0.436, "standard_error": 0.072, "cells": 128, "mean_from_the_stack_with_no_layer": -0.172}, "r2SCAN": {"vacuum_step_hafnia_less_silica_eV": -0.148, "slab_gap_eV": 3.704, "highest_filled_state_shares": {"O": 0.95, "Si": 0.0, "Hf": 0.05, "Sm": 0.0, "Mg": 0.0}, "lowest_empty_state_shares": {"O": 0.57, "Si": 0.03, "Hf": 0.27, "Sm": 0.11, "Mg": 0.01}, "threshold_shift_V": -0.827, "largest_force_left_eV_per_angstrom": 0.055, "dopants": {"Mg": {"effective_coordination_number": 4.35, "oxygen_bond_angstrom": 1.998, "share_of_its_oxygens_on_Si": 0.5, "share_of_its_oxygens_on_Hf": 0.62}, "Sm": {"effective_coordination_number": 4.99, "oxygen_bond_angstrom": 2.326, "share_of_its_oxygens_on_Si": 0.56, "share_of_its_oxygens_on_Hf": 0.56}}, "Si_O_Si_bridges": 41, "oxygens_on_one_Si": 14, "O_O_bonds": 0}, "structure_from_the_learned_potentials": {"cell_angstrom": [10.5, 10.5, 29.0], "elements": "O O O O O O Si O Si Si Si O O O O O Si Si Si O O O O O O Si Si Si O O O Si O O O O Si O O O O Si O O O O Si Si O O Si Si O O Si O O O O O Si Si Si Si O O O Si O O O Si O O Hf O O Hf O Hf O O O Hf O Hf O O O O Hf O Hf Hf Hf Hf O O O O O O Hf O O O Hf O Hf O O O O Hf O O Hf Hf O O O Hf O O Hf O Hf O O O Hf Hf O O O Hf Hf O O O O Hf O O O Sm O O Mg Sm O O O O O Mg O Mg Sm Mg O Sm", "tags": "101110011011010001010010011000100001011110010000100011110011111001010101211122122221221112212111211211222111121122221212211221122111221221112221111111111111111111", "positions_angstrom": [[8.022, 2.646, 9.959], [5.072, 6.774, 6.576], [6.534, 4.718, 9.192], [7.736, 4.827, 11.503], [1.449, 5.99, 12.661], [7.881, 7.636, 6.239], [1.552, 8.604, 6.582], [5.412, 8.969, 10.384], [4.943, 5.069, 9.533], [4.148, 9.952, 6.414], [7.621, 1.577, 16.711], [0.583, 8.227, 12.021], [2.979, 3.093, 6.484], [2.993, 2.503, 12.294], [3.766, 5.393, 8.306], [9.77, 1.144, 8.671], [4.413, 2.364, 6.715], [4.718, 7.764, 11.205], [8.202, 1.289, 9.075], [4.438, 3.911, 10.592], [1.189, 4.68, 8.065], [5.832, 3.13, 6.407], [1.735, 0.173, 12.246], [2.469, 7.542, 7.446], [9.342, 5.638, 5.518], [5.193, 5.096, 14.394], [3.178, 0.869, 11.988], [9.357, 4.074, 5.965], [6.7, 7.83, 8.431], [0.802, 9.751, 7.445], [1.162, 6.468, 10.033], [0.252, 5.694, 8.926], [4.373, 0.968, 5.867], [9.897, 6.681, 7.926], [2.63, 5.498, 5.983], [7.936, 8.097, 10.672], [3.447, 0.871, 8.868], [9.512, 4.836, 13.517], [0.618, 9.848, 10.018], [5.614, 2.428, 12.685], [5.414, 4.041, 15.572], [7.42, 2.819, 6.687], [1.883, 1.278, 8.685], [4.2, 4.622, 13.189], [0.444, 3.66, 5.877], [4.423, 2.023, 8.303], [1.805, 4.212, 6.608], [0.62, 0.262, 8.684], [0.404, 6.522, 15.732], [3.784, 10.035, 8.007], [9.432, 7.019, 6.386], [6.34, 7.835, 6.853], [4.156, 0.103, 13.0], [9.509, 4.881, 9.681], [6.934, 8.84, 9.721], [3.06, 7.877, 11.44], [8.34, 2.939, 5.279], [7.462, 1.465, 7.62], [5.233, 7.814, 12.734], [3.663, 0.699, 10.46], [4.453, 3.369, 12.139], [7.979, 4.302, 9.966], [1.629, 7.05, 11.465], [3.541, 6.37, 7.031], [8.438, 3.956, 7.363], [7.498, 10.409, 9.583], [2.795, 9.296, 5.709], [8.132, 5.453, 12.93], [5.598, 9.187, 6.289], [9.669, 10.344, 12.293], [0.24, 7.899, 5.842], [0.519, 9.835, 11.612], [7.85, 3.085, 21.703], [4.834, 3.031, 18.22], [3.026, 6.467, 19.317], [9.164, 4.73, 20.051], [7.849, 10.086, 21.704], [4.011, 1.331, 22.2], [0.115, 3.162, 17.583], [1.346, 6.58, 23.295], [7.894, 1.333, 23.66], [10.378, 6.582, 21.902], [10.377, 3.082, 21.904], [9.187, 3.082, 18.947], [2.641, 4.831, 23.672], [1.346, 3.08, 23.296], [2.328, 7.451, 17.496], [3.93, 9.805, 17.756], [9.44, 1.366, 19.884], [7.893, 4.832, 23.658], [6.601, 3.08, 23.29], [3.619, 8.289, 20.033], [9.263, 4.831, 22.188], [3.254, 3.163, 19.475], [6.562, 7.778, 14.4], [9.603, 9.991, 18.937], [0.2, 1.331, 23.716], [0.963, 6.286, 19.249], [0.641, 0.13, 16.28], [5.454, 1.33, 23.721], [3.338, 1.564, 15.629], [7.423, 9.618, 13.824], [1.347, 10.08, 23.296], [0.199, 4.832, 23.718], [2.6, 6.584, 21.714], [9.314, 5.577, 17.663], [0.853, 5.13, 17.141], [4.059, 4.901, 20.118], [4.272, 1.272, 17.284], [10.376, 10.08, 21.905], [10.042, 8.642, 14.849], [3.895, 1.246, 20.053], [5.124, 10.08, 21.908], [6.6, 6.579, 23.289], [2.641, 1.334, 23.673], [5.453, 8.329, 23.721], [4.1, 7.98, 16.572], [9.264, 1.331, 22.188], [2.408, 1.76, 18.109], [2.598, 3.085, 21.713], [7.851, 6.584, 21.703], [9.607, 6.618, 19.387], [4.728, 6.53, 15.049], [2.641, 8.333, 23.67], [4.013, 8.33, 22.199], [1.034, 9.878, 19.008], [0.945, 8.608, 16.32], [5.453, 4.83, 23.721], [7.893, 8.332, 23.658], [7.639, 2.975, 17.635], [2.869, 10.062, 19.577], [1.436, 2.011, 16.197], [0.199, 8.329, 23.718], [5.124, 3.08, 21.908], [7.16, 7.014, 16.1], [6.6, 10.079, 23.29], [9.264, 8.33, 22.188], [2.46, 4.589, 18.237], [6.102, 1.041, 16.524], [9.08, 8.441, 20.079], [5.125, 6.58, 21.907], [4.011, 4.83, 22.2], [2.598, 10.087, 21.714], [4.691, 6.551, 17.946], [6.683, 5.474, 13.764], [1.056, 3.907, 13.516], [8.552, 0.498, 17.475], [9.815, 8.258, 17.697], [9.029, 7.056, 16.341], [5.928, 4.81, 17.427], [5.208, 9.117, 15.191], [2.615, 8.5, 15.19], [4.969, 6.4, 10.434], [8.416, 7.074, 13.213], [8.022, 1.692, 15.148], [10.455, 6.955, 13.783], [0.5, 1.992, 14.365], [3.763, 8.832, 13.688], [5.944, 0.788, 14.175], [8.414, 8.839, 12.289], [1.604, 4.045, 15.588], [9.599, 0.282, 14.517]]}, "structure_after_r2SCAN": {"cell_angstrom": [10.5, 10.5, 29.0], "elements": "O O O O O O Si O Si Si Si O O O O O Si Si Si O O O O O O Si Si Si O O O Si O O O O Si O O O O Si O O O O Si Si O O Si Si O O Si O O O O O Si Si Si Si O O O Si O O O Si O O Hf O O Hf O Hf O O O Hf O Hf O O O O Hf O Hf Hf Hf Hf O O O O O O Hf O O O Hf O Hf O O O O Hf O O Hf Hf O O O Hf O O Hf O Hf O O O Hf Hf O O O Hf Hf O O O O Hf O O O Sm O O Mg Sm O O O O O Mg O Mg Sm Mg O Sm", "tags": "101110011011010001010010011000100001011110010000100011110011111001010101211122122221221112212111211211222111121122221212211221122111221221112221111111111111111111", "positions_angstrom": [[8.037, 2.642, 9.952], [5.072, 6.774, 6.576], [6.53, 4.686, 9.158], [7.723, 4.808, 11.466], [1.474, 5.978, 12.628], [7.881, 7.636, 6.239], [1.552, 8.604, 6.582], [5.431, 8.95, 10.388], [4.947, 5.053, 9.518], [4.148, 9.952, 6.414], [7.683, 1.442, 16.741], [0.596, 8.214, 11.99], [2.979, 3.093, 6.484], [3.008, 2.443, 12.256], [3.766, 5.393, 8.306], [9.77, 1.144, 8.671], [4.413, 2.364, 6.715], [4.73, 7.733, 11.19], [8.202, 1.289, 9.075], [4.406, 3.904, 10.558], [1.189, 4.68, 8.065], [5.832, 3.13, 6.407], [1.707, 0.175, 12.183], [2.469, 7.542, 7.446], [9.342, 5.638, 5.518], [5.215, 4.965, 14.376], [3.176, 0.809, 11.963], [9.357, 4.074, 5.965], [6.7, 7.83, 8.431], [0.802, 9.751, 7.445], [1.166, 6.47, 10.01], [0.252, 5.694, 8.926], [4.373, 0.968, 5.867], [9.897, 6.681, 7.926], [2.63, 5.498, 5.983], [7.97, 8.093, 10.646], [3.447, 0.871, 8.868], [9.518, 4.765, 13.481], [0.594, 9.824, 9.99], [5.628, 2.383, 12.577], [5.475, 3.862, 15.502], [7.42, 2.819, 6.687], [1.883, 1.278, 8.685], [4.188, 4.539, 13.171], [0.444, 3.66, 5.877], [4.423, 2.023, 8.303], [1.805, 4.212, 6.608], [0.62, 0.262, 8.684], [0.438, 6.316, 15.713], [3.784, 10.035, 8.007], [9.432, 7.019, 6.386], [6.34, 7.835, 6.853], [4.125, 0.011, 12.962], [9.507, 4.872, 9.655], [6.947, 8.837, 9.724], [3.073, 7.856, 11.379], [8.34, 2.939, 5.279], [7.462, 1.465, 7.62], [5.233, 7.729, 12.717], [3.683, 0.662, 10.44], [4.454, 3.32, 12.086], [7.978, 4.294, 9.942], [1.641, 7.045, 11.447], [3.541, 6.37, 7.031], [8.438, 3.956, 7.363], [7.492, 10.411, 9.572], [2.795, 9.296, 5.709], [8.135, 5.38, 12.911], [5.598, 9.187, 6.289], [9.648, 10.302, 12.274], [0.24, 7.899, 5.842], [0.495, 9.813, 11.586], [8.037, 2.918, 21.642], [4.9, 2.907, 18.18], [3.078, 6.312, 19.298], [9.347, 4.558, 20.018], [8.036, 9.92, 21.643], [4.198, 1.165, 22.139], [0.15, 2.987, 17.581], [1.533, 6.414, 23.234], [8.081, 1.167, 23.599], [10.565, 6.416, 21.84], [10.564, 2.916, 21.842], [9.256, 2.89, 18.984], [2.828, 4.664, 23.61], [1.533, 2.914, 23.235], [2.374, 7.323, 17.479], [4.007, 9.63, 17.733], [9.572, 1.166, 19.862], [8.08, 4.666, 23.598], [6.788, 2.913, 23.229], [3.747, 8.121, 19.992], [9.45, 4.665, 22.127], [3.353, 3.023, 19.455], [6.572, 7.693, 14.388], [9.724, 9.824, 18.875], [0.387, 1.164, 23.655], [0.981, 6.162, 19.147], [0.751, -0.048, 16.305], [5.641, 1.163, 23.66], [3.472, 1.384, 15.648], [7.422, 9.524, 13.837], [1.534, 9.913, 23.235], [0.386, 4.665, 23.656], [2.787, 6.418, 21.653], [9.271, 5.422, 17.622], [0.859, 4.947, 17.165], [4.185, 4.762, 20.058], [4.369, 1.11, 17.344], [10.563, 9.914, 21.844], [10.059, 8.462, 14.846], [4.045, 1.073, 19.966], [5.311, 9.914, 21.847], [6.787, 6.413, 23.228], [2.828, 1.168, 23.612], [5.64, 8.163, 23.66], [4.124, 7.846, 16.561], [9.45, 1.165, 22.127], [2.479, 1.608, 18.112], [2.785, 2.919, 21.652], [8.038, 6.418, 21.642], [9.626, 6.468, 19.334], [4.757, 6.383, 15.044], [2.828, 8.166, 23.609], [4.2, 8.164, 22.138], [1.144, 9.674, 18.968], [0.994, 8.424, 16.306], [5.64, 4.664, 23.66], [8.079, 8.166, 23.597], [7.692, 2.783, 17.714], [2.975, 9.884, 19.551], [1.554, 1.837, 16.222], [0.386, 8.163, 23.657], [5.311, 2.914, 21.847], [7.176, 6.916, 16.08], [6.787, 9.913, 23.229], [9.451, 8.164, 22.127], [2.472, 4.43, 18.283], [6.194, 0.818, 16.628], [9.232, 8.303, 20.043], [5.312, 6.413, 21.846], [4.198, 4.664, 22.139], [2.785, 9.92, 21.653], [4.716, 6.434, 17.926], [6.692, 5.372, 13.734], [1.158, 3.809, 13.54], [8.7, 0.349, 17.361], [9.846, 8.094, 17.649], [9.056, 6.909, 16.299], [6.079, 4.732, 17.405], [5.201, 8.996, 15.165], [2.629, 8.339, 15.148], [5.004, 6.385, 10.399], [8.407, 6.995, 13.174], [7.997, 1.694, 15.177], [10.462, 6.822, 13.774], [0.604, 1.85, 14.406], [3.783, 8.755, 13.692], [5.907, 0.785, 14.22], [8.421, 8.779, 12.299], [1.728, 3.876, 15.658], [9.597, 0.18, 14.598]]}, "notes_on_the_results": {"known_limit": "Where our DFT code holds a lanthanide's 4f shell in the core, it uses pslibrary's PAW files with an added f projector. That projector was set by agreement with VASP, so a repeat in VASP isn't wholly independent. "}, "run_times": ["melt and quench of 2 cells with the learned potential PET-MAD, 64 runs (162 atoms): 2,073 to 5,385 s each on 4 vCPUs (AMD EPYC, Intel Xeon).", "r²SCAN relaxation in our DFT code, 128 runs (162 atoms): 126 to 837 s each on 16 vCPUs (AMD EPYC, Intel Xeon).", "HSE06 single point in our DFT code, 4 runs (162 atoms): 454 to 574 s each on 16 vCPUs (AMD EPYC)."]}